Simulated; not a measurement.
{"formula": "MnPd3", "space_group": "I4/mmm", "property": "core-level shift in X-ray photoemission", "of": {"line": "Mn 2p", "reference": "ferromagnetic MnP, in space group 62"}, "method": {"name": "r²SCAN without spin–orbit coupling, with a core electron lifted to the Fermi level on one atom in a supercell of 64 atoms, and the valence electrons relaxed (ΔSCF). Our own script subtracts the reference crystal's result", "program": "VASP 6.6.1", "known_error": "Our only tests on magnets were ten lines of Fe, Co, Ni, NiO, Co₃Sn₂S₂, CuBi₂O₄ and VN (to which r²SCAN gives moments), of which divalent Cu's lay 1.5 eV below the measured one, and the others from 0.7 below to 0.4 above, while in ionic oxides without moments most lines were about 1 eV too high."}, "notes": ["A positive shift is a higher binding energy than the reference's. The initial-state part is from the level's depth in the ground state, and the screening part is positive where the hole is screened less well than in the reference. Satellites, vibrations and surfaces are left out.", "The level's depth is from the crystal's own cell, and the screening part from two runs of the supercell with the same settings, with the hole and without. There the hole's atom is a species of its own, and the others may have softer PAW files.", "The reference was calculated at its measured structure.", "The remaining notes are on the crystal's structure and ground state.", "r²SCAN can give a metal moments that are too large, or that the real one lacks, and can choose the wrong order."], "caution": "Some of these results are doubtful; see the notes after them.", "values": {"binding_energy_shift_eV": null, "counted_from": "the Fermi level", "reference_counted_from": "the Fermi level"}, "structure": {"cell": {"a": 3.897, "c": 15.654}, "sites": [["Mn", "4e", 0, 0, 0.1243], ["Pd", "4c", 0, 0.5, 0], ["Pd", "4d", 0, 0.5, 0.25], ["Pd", "4e", 0, 0, 0.3749]], "relaxed_in": "r²SCAN", "starting_structure": "a measured one from the Crystallography Open Database"}, "ground_state": {"method": "r²SCAN", "program": "our DFT code", "energy_above_hull_meV_per_atom": 0, "magnetic_order": "antiferromagnetic"}, "notes_on_the_results": {"notes": ["Without any hole, VASP's electrons ended with other moments or a much narrower gap, and so not in the crystal's own state. These numbers are that other state's, and aren't counted as this crystal's values.", "These are the figures that aren't counted. Mn: 635.16 eV, which is 3.54 lower than in ferromagnetic MnP: −0.76 from the level's depth in the ground state, and −2.78 from the screening of the hole.", "The spins were started in the crystal's antiferromagnetic order. The calculated moment on Mn, if it is real, would split the line into a multiplet. That is left out, since the level is averaged over both spins, so a spectrum's tallest peak may lie elsewhere.", "In the reference, the hole changes its atom's moment from 1.9 to 0.3 μB, which is part of the screening there."]}, "run_times": {"this_property": ["VASP, r²SCAN ground state with its core levels, 2 runs (spin-polarised): 4.5 min (8 atoms, 896 k-points) and 19 min (16 atoms, 392 k-points) on 16 vCPUs (Intel Xeon).", "VASP, r²SCAN ΔSCF core-level binding energy from a ground state and a core-hole run, 2 runs (spin-polarised): 39 min (32 atoms, 4×4×4 k-mesh) and 6.1 h (64 atoms, 32 k-points) on 16 vCPUs.", "Together these used 114 vCPU-hours.", "Its runs, timed or not, include those on its reference."]}}